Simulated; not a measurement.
{"series": "Scattering at the faces of TiSi2 (C54), with one adsorbed F in the cell", "what_changes": "the face", "about": "These values are gathered from the members' own records, and the series may have further members that aren't given here. A pair of members is compared in the methods that have both. The methods disagree on it if two put it in opposite orders, each by more than any stated margin, and it's otherwise too close to tell if one is within that margin. Signs are counted likewise. A percentage is null where the mean size is within the margin. Agreement between methods doesn't show that they're right.", "quantities": [{"quantity": "the defect's cross-section, in Å²", "methods_and_checks": ["Plane-wave PAW DFT in the DFT code gave the probabilities with which the face reflects each Bloch state at the Fermi level of a half-infinite crystal into each other one. Boltzmann's equation then gave what that costs a current along the face, with the crystal's own band velocities and one mean free path for all states. Nothing is fitted. Structures were relaxed in r²SCAN (with rVV10 under a sheet), in cells about 1 nm wide, but for steps and ordered layers. A learned potential first relaxed any defects and roughness, and annealed or melted any cover that was laid at random, which may have ordered. All methods share those structures. Faces and their endings were chosen by their geometry, and not by their energies. drift_lost is 0 for a face that keeps every electron's velocity along it, and 1 for a diffuse one, and it passes 1 where electrons are turned back. One minus it is the specularity that gives a thick film the same resistivity under Fuchs' boundary condition on this crystal's own Fermi surface. That isn't the one that the free-electron formula would fit, nor the share that keeps its wavevector. The added resistivity times the thickness is for one such face on a film that is much thicker than the mean free path, and doesn't depend on that path. Both are means over the current's directions in the face, unless one is named. A point defect's cross-section is the rise in drift_lost over the flat bare face's, times the area for each defect. The atoms are frozen. Left out are roughness on scales beyond the cell, any conduction by surface states or by a covering layer itself, collisions while an electron lingers at the face, and a thin film's own quantised bands. This method missed its lab check. The main method differed from 14 measured rises in resistivity of thin single-crystal films, of 6 elemental metals, by a factor of 1.8 on average (all too low), with a guessed roughness or cover and the other face diffuse. In the one magnet it was over fourfold too low. It differed from 12 measured effects of covering or roughening a face by a factor of 2.0 on average, and on differences between one metal's covers did hardly better than predicting none. Nearly all of those measurements are from one laboratory. No compound has a firm check. Earlier calculations of scattering at faces missed too. For adsorbates in eight small cells, a cutoff of 570 eV, a thicker slab and a denser self-consistent mesh each moved drift_lost by at most 1.5%, four times the summed k-points by at most 3% (but one bare face's by 7%), and a deeper and finer relaxation by at most 6%. Cells 1.5 times as wide moved it by at most 3% for four rough faces and by +13% for an oxidised one, and raised four lone adsorbates' cross-sections by 0 to 23%. A smearing of 0.2 eV can itself change a face's reflections. Quantum wave packets, in tight-binding models fitted to DFT, were run on wide unrelaxed films 4 to 10 nm thick, with a lifetime of 15 fs. Their rise over the bulk's resistivity was the following multiple of this model's for the same finite film: 1.07 to 1.4 for rough Cu(111) and Cu(100), 1.4 to 1.6 for rough Rh(111), 1.6 to 2.4 for rough Mo(100), 0.8 to 0.9 for flat Cu(111), 1.2 to 1.3 for flat Rh(111), and 1.6 to 1.9 for flat Mo(100). On flat Cu(100) they gave a rise of 2 to 4%, where this model gives under 0.5%."], "members": [{"member": "TiSi2(001)", "note": "It has one in each 157 Å². In this cell the flat bare face is reconstructed, with its outermost atoms 0.16 Å rms off the crystal's period. It may differ in another cell or when warm.", "r²SCAN": 31.9, "PBEsol": 30.9, "LAK": 33.4}, {"member": "TiSi2(010), ending in Si that lies 0.72 Å above the next layer, of Ti", "note": "It has one in each 163 Å². In this cell the flat bare face is reconstructed, with 4 of its atoms over 0.8 Å from any of the crystal's sites. It may differ in another cell or when warm.", "r²SCAN": 13.8, "PBEsol": 13.7, "LAK": 13.9}], "agreement": {"margin": 1.5, "all methods": {"on_each_member's_sign": {"agree": 2, "disagree": 0}, "on_each_pair's_order": {"agree": 1, "disagree": 0}}, "PBEsol against r²SCAN": {"on_each_member's_sign": {"agree": 2, "disagree": 0}, "on_each_pair's_order": {"agree": 1, "disagree": 0}, "mean_difference": -0.55, "mean_absolute_difference_as_percent_of_the_mean_size": 2.4, "mean_absolute_difference_in_changes_between_members_as_percent_of_their_mean_size": 5.0}, "LAK against r²SCAN": {"on_each_member's_sign": {"agree": 2, "disagree": 0}, "on_each_pair's_order": {"agree": 1, "disagree": 0}, "mean_difference": 0.8, "mean_absolute_difference_as_percent_of_the_mean_size": 3.5, "mean_absolute_difference_in_changes_between_members_as_percent_of_their_mean_size": 7.7}}}, {"quantity": "the rise in resistivity times thickness for one defect on each nm², in µΩ cm nm", "methods_and_checks": ["Plane-wave PAW DFT in the DFT code gave the probabilities with which the face reflects each Bloch state at the Fermi level of a half-infinite crystal into each other one. Boltzmann's equation then gave what that costs a current along the face, with the crystal's own band velocities and one mean free path for all states. Nothing is fitted. Structures were relaxed in r²SCAN (with rVV10 under a sheet), in cells about 1 nm wide, but for steps and ordered layers. A learned potential first relaxed any defects and roughness, and annealed or melted any cover that was laid at random, which may have ordered. All methods share those structures. Faces and their endings were chosen by their geometry, and not by their energies. drift_lost is 0 for a face that keeps every electron's velocity along it, and 1 for a diffuse one, and it passes 1 where electrons are turned back. One minus it is the specularity that gives a thick film the same resistivity under Fuchs' boundary condition on this crystal's own Fermi surface. That isn't the one that the free-electron formula would fit, nor the share that keeps its wavevector. The added resistivity times the thickness is for one such face on a film that is much thicker than the mean free path, and doesn't depend on that path. Both are means over the current's directions in the face, unless one is named. A point defect's cross-section is the rise in drift_lost over the flat bare face's, times the area for each defect. The atoms are frozen. Left out are roughness on scales beyond the cell, any conduction by surface states or by a covering layer itself, collisions while an electron lingers at the face, and a thin film's own quantised bands. This method missed its lab check. The main method differed from 14 measured rises in resistivity of thin single-crystal films, of 6 elemental metals, by a factor of 1.8 on average (all too low), with a guessed roughness or cover and the other face diffuse. In the one magnet it was over fourfold too low. It differed from 12 measured effects of covering or roughening a face by a factor of 2.0 on average, and on differences between one metal's covers did hardly better than predicting none. Nearly all of those measurements are from one laboratory. No compound has a firm check. Earlier calculations of scattering at faces missed too. For adsorbates in eight small cells, a cutoff of 570 eV, a thicker slab and a denser self-consistent mesh each moved drift_lost by at most 1.5%, four times the summed k-points by at most 3% (but one bare face's by 7%), and a deeper and finer relaxation by at most 6%. Cells 1.5 times as wide moved it by at most 3% for four rough faces and by +13% for an oxidised one, and raised four lone adsorbates' cross-sections by 0 to 23%. A smearing of 0.2 eV can itself change a face's reflections. Quantum wave packets, in tight-binding models fitted to DFT, were run on wide unrelaxed films 4 to 10 nm thick, with a lifetime of 15 fs. Their rise over the bulk's resistivity was the following multiple of this model's for the same finite film: 1.07 to 1.4 for rough Cu(111) and Cu(100), 1.4 to 1.6 for rough Rh(111), 1.6 to 2.4 for rough Mo(100), 0.8 to 0.9 for flat Cu(111), 1.2 to 1.3 for flat Rh(111), and 1.6 to 1.9 for flat Mo(100). On flat Cu(100) they gave a rise of 2 to 4%, where this model gives under 0.5%."], "members": [{"member": "TiSi2(001)", "note": "It has one in each 157 Å². In this cell the flat bare face is reconstructed, with its outermost atoms 0.16 Å rms off the crystal's period. It may differ in another cell or when warm.", "r²SCAN": 5.25, "PBEsol": 5.1, "LAK": 5.47}, {"member": "TiSi2(010), ending in Si that lies 0.72 Å above the next layer, of Ti", "note": "It has one in each 163 Å². In this cell the flat bare face is reconstructed, with 4 of its atoms over 0.8 Å from any of the crystal's sites. It may differ in another cell or when warm.", "r²SCAN": 2.68, "PBEsol": 2.65, "LAK": 2.69}], "agreement": {"margin": 0.2, "all methods": {"on_each_member's_sign": {"agree": 2, "disagree": 0}, "on_each_pair's_order": {"agree": 1, "disagree": 0}}, "PBEsol against r²SCAN": {"on_each_member's_sign": {"agree": 2, "disagree": 0}, "on_each_pair's_order": {"agree": 1, "disagree": 0}, "mean_difference": -0.09, "mean_absolute_difference_as_percent_of_the_mean_size": 2.3, "mean_absolute_difference_in_changes_between_members_as_percent_of_their_mean_size": 4.7}, "LAK against r²SCAN": {"on_each_member's_sign": {"agree": 2, "disagree": 0}, "on_each_pair's_order": {"agree": 1, "disagree": 0}, "mean_difference": 0.115, "mean_absolute_difference_as_percent_of_the_mean_size": 2.9, "mean_absolute_difference_in_changes_between_members_as_percent_of_their_mean_size": 8.2}}}]}